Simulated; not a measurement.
{"formula": "TiNbAl2", "space_group": "P4/mmm", "property": "relaxed structure and formation energy", "method": {"name": "r²SCAN", "program": "dft", "known_error": "On alloys and other crystals with few anions or none in our tests, it missed measured formation enthalpies by 0.05 eV per atom and volumes by 1.5% on average. Its competing phases and elements may have used any of our builds. Put on one zero, their energies agreed within 0.13 meV per atom in nine of ten, but about one magnetic run in fifty ended in another state."}, "notes": ["A learned potential took the relaxation's first steps, and DFT finished it. No distortion of lower symmetry was looked for, except any that an order of spins or orbitals brings, so the crystal may be unstable against one.", "The hull is built from a list of measured and predicted phases of these elements, in the same method. Most of those were relaxed by a learned potential and then loosely by DFT, which in a few left the potential's cell as it was.", "In our tests the cohesive energies of 22 transition metals missed by 0.4 eV per atom on average, and a compound carries its elements' errors in proportion.", "The states at the Fermi level are averaged over about 0.1 eV.", "The formation energy is relative to ω-Ti (lower in r²SCAN than its usual form), bcc Nb and fcc Al.", "Our list of phases has no other structure of this formula, so none was compared."], "structure": {"cell": {"a": 3.984, "c": 4.102}, "sites": [["Ti", "1a", 0, 0, 0], ["Nb", "1c", 0.5, 0.5, 0], ["Al", "2e", 0, 0.5, 0.5]], "relaxed_in": "r²SCAN", "before_relaxation": {"source": "a calculated one from the Alexandria database", "space_group": "P4/mmm", "cell": {"a": 3.984, "c": 4.145}, "sites": [["Ti", "1a", 0, 0, 0], ["Nb", "1c", 0.5, 0.5, 0], ["Al", "2e", 0, 0.5, 0.5]]}}, "values": {"formation_energy_eV_per_atom": -0.428, "energy_above_hull_meV_per_atom": 0, "cohesive_energy_eV_per_atom": 5.0, "band_gap_eV": 0.0, "states_at_fermi_level_per_eV_per_atom": 0.52, "unenhanced_sommerfeld_coefficient_mJ_per_K2_per_mol_of_atoms": 1.23, "density_g_per_cm3": 4.97, "volume_Å3_per_atom": 16.28, "magnetic_order": "none", "dimensions_of_bonding": 3, "is_polar": false, "nearest_neighbours_Å": {"Al–Al": 2.82, "Ti–Nb": 2.82}, "neighbours": {"Ti": "4 Nb at 2.82 Å and 8 Al at 2.86 Å [cuboctahedron]", "Nb": "4 Ti at 2.82 Å and 8 Al at 2.86 Å [cuboctahedron]", "Al": "4 Al at 2.82 Å, 4 Ti at 2.86 Å and 4 Nb at 2.86 Å [cuboctahedron]"}, "shortest_distances_of_other_pairs_Å": {"Ti–Ti": 3.98, "Nb–Nb": 3.98}, "lowest_mixture_of_other_formulas": [{"formula": "Ti5NbAl6", "space_group": "Immm", "share_of_atoms": 0.6, "formation_energy_eV_per_atom": -0.441, "structure_is_by_analogy": true}, {"formula": "Nb2Al", "space_group": "P4_2/mnm", "share_of_atoms": 0.24, "formation_energy_eV_per_atom": -0.349, "structure_is_from": "the Materials Project"}, {"formula": "NbAl3", "space_group": "I4/mmm", "share_of_atoms": 0.16, "formation_energy_eV_per_atom": -0.481, "structure_is_from": "the Materials Project"}], "energy_above_that_mixture_meV_per_atom": -3}, "notes_on_the_results": {"notes": ["The relaxed crystal is itself among the listed phases, one from Alexandria.", "No lower state came from starting with parallel or opposed spins."]}, "run_times": {"relaxation_and_ground_state": ["The learned potential PET-MAD, first guess at the structure, which DFT may not use (4 atoms): 10 s on 4 vCPUs (Intel Xeon).", "r²SCAN single point, 11 runs: from 6 s (4 atoms, 128 k-points, spin-polarised) to 16 s (8 atoms, 250 k-points, spin-polarised, light settings) on 4 vCPUs (AMD EPYC), summing to 99 s.", "r²SCAN relaxation (4 atoms, 588 k-points, 5 steps): 9 s on 4 vCPUs (AMD EPYC).", "r²SCAN relaxation (4 atoms, 3,168 k-points, 5 steps): 9 s on 16 vCPUs (AMD EPYC).", "r²SCAN single point with band energies (4 atoms, 686 k-points, bands at 292 k-points): 8 s on 4 vCPUs (AMD EPYC).", "Together these used 11 vCPU-minutes."]}}